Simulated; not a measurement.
{"formula": "MgNb2C", "space_group": "P6_3/mmc", "property": "Bader charges", "method": {"name": "r²SCAN, with Bader's analysis of the density", "program": "our DFT code", "known_error": "In our tests on over 100 crystals, our DFT code's and VASP's mean charges of an element differed by 0.01 e in the median, and by about 0.3 e at most, in perchlorates, where our DFT code's match a calculation with all the electrons."}, "notes": ["A Bader charge is not an oxidation state: in a salt it's usually smaller, and in an alloy it also counts how the atoms share the space.", "Our own script averages the atoms' charges, and gives any maximum of the density on a bond between two like atoms of a non-metal or metalloid to those atoms.", "Electrons between the atoms, as in an electride, count as an atom's unless the density has a maximum there."], "values": {"mean_charges_e": {"Mg": 1.37, "Nb": 0.28, "C": -1.92}, "mean_basin_volumes_Å3": {"Mg": 7.8, "Nb": 22.4, "C": 11.4}}, "structure": {"cell": {"a": 3.146, "c": 14.947}, "sites": [["Mg", "2c", "1/3", "2/3", 0.25], ["Nb", "4f", "1/3", "2/3", 0.5806], ["C", "2a", 0, 0, 0]], "relaxed_in": "r²SCAN", "starting_structure": "a calculated one from the Alexandria database"}, "ground_state": {"method": "r²SCAN", "program": "our DFT code", "energy_above_hull_meV_per_atom": 98, "magnetic_order": "none"}, "run_times": {"this_property": ["Our DFT code, r²SCAN single point with Bader charges (8 atoms, 1,024 k-points): 12 s on 4 vCPUs (AMD EPYC)."]}}